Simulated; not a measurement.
{"formula": "Fr3CoF6", "space_group": "P-1", "property": "vacancy", "of": {"defect": "F vacancy", "charge": 0}, "method": {"name": "r²SCAN+U (U = 2.3 eV on Co) supercell, relaxed in a fixed cell", "program": "dft", "known_error": ""}, "notes": ["Only the neutral defect was calculated, though in a crystal with a gap a charged one may cost less.", "An element's sites are numbered in the order in which the structure lists them.", "The values leave out spin–orbit coupling.", "The remaining notes are on the crystal's structure and ground state.", "Nearly all the compounds of Fr from which the hull is built are copies of like elements' compounds, so a missing competing phase is likelier than usual.", "In our tests on five chlorides and bromides, the gap in r²SCAN with a U was up to 1.5 eV too narrow. We have tested no fluoride, whose gap may be several eV too narrow.", "r²SCAN+U can choose the wrong magnetic order, or give one to a crystal that really has none.", "With a U, an order of the d orbitals can distort a crystal far more than it really does."], "values": {"formation_energy_with_its_atom_put_in_its_element_eV": null, "element_as": null, "change_of_net_moment_muB": null}, "structure": {"cell": {"a": 6.639, "b": 6.677, "c": 6.858, "alpha": 61.02, "beta": 61.83, "gamma": 60.44}, "sites": [["Fr", "1a", 0, 0, 0], ["Fr", "2i", 0.2507, 0.2437, 0.2629], ["Co", "1h", 0.5, 0.5, 0.5], ["F", "2i", 0.2662, 0.3346, 0.6616], ["F", "2i", 0.2784, 0.7413, 0.6607], ["F", "2i", 0.3649, 0.7016, 0.2484]], "relaxed_in": "r²SCAN+U (U = 2.3 eV on Co)", "starting_structure": "a guess, made by putting other elements into another crystal's structure, with its cell estimated from like compounds, by learned potentials and a fit to DFT's volumes"}, "ground_state": {"method": "r²SCAN+U", "program": "dft", "energy_above_hull_meV_per_atom": 0, "magnetic_order": "antiferromagnetic"}, "notes_on_the_results": {"notes": ["Its energy isn't settled. The relaxation of one of its forms didn't finish, and that may lie lower than the rest. Of the 41 atoms over 5.1 Å away, it moves 10 by more than the 0.5 Å that is allowed. The largest such move is Fr's 0.90 Å, so the supercell may be too small for it, or the crystal unstable. The crystal itself has a lower form, into which the defect lets it relax. With the atom put back, the supercell of 60 atoms relaxes to 9 meV per atom under the crystal, or 0.54 eV in all. There F has moved furthest, by 1.54 Å, and to within 0.1 Å the space group is P-1. In a supercell of 60 atoms that repeats every 11.7 Å, the calculation gave 2.84 eV for the vacancy on F1, against F₂'s fitted energy. The vacancy is set against the supercell relaxed without it, which lies 0.54 eV under the undistorted crystal. The cell's net moment changed by 1.00 μB. A lone vacancy's energy in this crystal may be very different, so nothing here counts as a value. A learned potential (PET-OMat) didn't learn Fr, so DFT started from the undistorted crystal. Other minima weren't looked for, and one may be lower.", "The remaining notes are on the crystal's structure and ground state.", "The crystal's relaxation began in space group Fm-3m with 10 atoms in the primitive cell, and didn't keep that symmetry."]}, "run_times": {"this_property": ["Choice of a supercell: 2 s on 16 vCPUs (AMD EPYC).", "r²SCAN+U relaxation in a fixed cell, 3 runs (8 k-points, spin-polarised): from 2.7 h (60 atoms, 18 steps) to 3.1 h (59 atoms, 22 steps) on 16 vCPUs (Intel Xeon), summing to 8.8 h.", "r²SCAN+U relaxation in a fixed cell, with its SCF unconverged, 4 runs (59 atoms, 8 k-points, spin-polarised): from 14 min to 3.4 h (28 steps) on 16 vCPUs, summing to 5.7 h.", "r²SCAN+U relaxation in a fixed cell, unfinished, 4 runs (59 atoms, 8 k-points, spin-polarised): 5.0 h each on 32 vCPUs, summing to 20 h.", "r²SCAN+U single point, 4 runs (spin-polarised): from 46 s (20 atoms, 54 k-points) to 20 min (59 atoms, 18 k-points) on 16 vCPUs, summing to 27 min.", "r²SCAN+U single point (60 atoms, 18 k-points, spin-polarised): 22 min on 32 vCPUs (Intel Xeon).", "r²SCAN+U single point, with its SCF unconverged (60 atoms, 18 k-points, spin-polarised): 68 min on 16 vCPUs (Intel Xeon).", "Together these used 909 vCPU-hours.", "Its runs, timed or not, include those on the perfect crystal, but not any shared ones behind its element's energy."]}}